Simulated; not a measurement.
{"formula": "C16H17IN2O3", "space_group": "P-1", "property": "relaxed structure and formation energy", "method": {"name": "r²SCAN+rVV10", "program": "dft", "known_error": "On molecular and organic crystals with hydrogen in our tests, none with a Hubbard U, it put 14 formation energies 0.1 eV per atom below their measured enthalpies, and made volumes 5% too small, on average. Its competing phases and elements may have used any of our builds. Put on one zero, their energies agreed within 0.13 meV per atom in nine of ten, but about one magnetic run in fifty ended in another state."}, "notes": ["The values with spin–orbit coupling rest on a further run, with no atom moved. All the others leave it out.", "The hull is built from a list of measured and predicted phases of these elements, in the same method. Most of those were relaxed by a learned potential and then loosely by DFT, which in a few left the potential's cell as it was.", "The formation energy leaves out zero-point energy, which matters with so much hydrogen, and in our tests those of compounds rich in N–H bonds lay 0.06 to 0.19 eV per atom below their measured enthalpies.", "The cohesive energy is relative to free atoms, and not to free molecules.", "An organic compound can lie far above the hull and still keep, since its bonds change only over high barriers.", "The groups are judged by their atoms' distances, and leave out bonds to metals.", "A label such as C1 counts that element's sites, in the structure's order.", "The formation energy is relative to graphite, H₂ molecules, O₂ molecules, N₂ molecules and solid I₂.", "Our list of phases has no other structure of this formula, so none was compared.", "In a crystal of molecules, the gap in r²SCAN+rVV10 was typically 35 to 45% narrower than by G₀W₀ in our tests."], "structure": {"cell": {"a": 7.116, "b": 10.351, "c": 11.621, "alpha": 69.75, "beta": 83.63, "gamma": 74.35}, "sites": [["C", "2i", 0.03, 0.0943, 0.1354], ["C", "2i", 0.096, 0.9361, 0.1647], ["C", "2i", 0.1348, 0.6038, 0.8637], ["C", "2i", 0.146, 0.7283, 0.7671], ["C", "2i", 0.1965, 0.4752, 0.8423], ["C", "2i", 0.2131, 0.5693, 0.2433], ["C", "2i", 0.2366, 0.3094, 0.3548], ["C", "2i", 0.2489, 0.056, 0.4706], ["C", "2i", 0.2688, 0.4736, 0.7264], ["C", "2i", 0.2773, 0.4162, 0.2511], ["C", "2i", 0.2838, 0.6006, 0.6373], ["C", "2i", 0.2973, 0.1676, 0.3602], ["C", "2i", 0.3782, 0.3778, 0.1528], ["C", "2i", 0.3997, 0.1319, 0.2617], ["C", "2i", 0.4406, 0.2367, 0.1563], ["C", "2i", 0.4534, 0.8035, 0.95], ["H", "2i", 0.0161, 0.9042, 0.1082], ["H", "2i", 0.0744, 0.8775, 0.2611], ["H", "2i", 0.0762, 0.6101, 0.9518], ["H", "2i", 0.1036, 0.9434, 0.6942], ["H", "2i", 0.1392, 0.5813, 0.3278], ["H", "2i", 0.1128, 0.6324, 0.1678], ["H", "2i", 0.1567, 0.3347, 0.4323], ["H", "2i", 0.1853, 0.3777, 0.9149], ["H", "2i", 0.2503, 0.9091, 0.1394], ["H", "2i", 0.2718, 0.8545, 0.5434], ["H", "2i", 0.3374, 0.6168, 0.2266], ["H", "2i", 0.3449, 0.6049, 0.5465], ["H", "2i", 0.3592, 0.9111, 0.9191], ["H", "2i", 0.4089, 0.461, 0.0713], ["H", "2i", 0.3633, 0.7309, 0.001], ["H", "2i", 0.4459, 0.0214, 0.267], ["H", "2i", 0.4433, 0.1976, -0.0137], ["O", "2i", 0.0697, 0.1779, 0.0373], ["O", "2i", 0.1554, 0.0825, 0.5588], ["O", "2i", 0.3139, 0.9261, 0.4654], ["N", "2i", 0.0792, 0.8642, 0.7729], ["N", "2i", 0.2238, 0.7243, 0.6576], ["I", "2i", 0.3493, 0.2867, 0.6817]], "relaxed_in": "r²SCAN+rVV10", "before_relaxation": {"source": "a measured one from the Crystallography Open Database", "space_group": "P-1", "cell": {"a": 7.436, "b": 10.504, "c": 11.796, "alpha": 69.37, "beta": 82.68, "gamma": 73.63}, "sites": [["C", "2i", 0.0241, 0.0981, 0.1388], ["C", "2i", 0.0861, 0.9406, 0.168], ["C", "2i", 0.1288, 0.6031, 0.8567], ["C", "2i", 0.145, 0.7261, 0.7628], ["C", "2i", 0.1911, 0.4762, 0.8359], ["C", "2i", 0.2143, 0.5655, 0.2523], ["C", "2i", 0.2374, 0.3075, 0.3571], ["C", "2i", 0.2504, 0.0559, 0.4692], ["C", "2i", 0.2701, 0.474, 0.723], ["C", "2i", 0.2772, 0.4147, 0.2559], ["C", "2i", 0.2878, 0.5996, 0.6358], ["C", "2i", 0.2971, 0.1681, 0.3593], ["C", "2i", 0.3761, 0.3785, 0.1577], ["C", "2i", 0.3946, 0.1354, 0.2604], ["C", "2i", 0.4351, 0.2407, 0.158], ["C", "2i", 0.4612, 0.7959, 0.9492], ["H", "2i", 0.034, 0.9145, 0.1096], ["H", "2i", 0.0412, 0.8944, 0.25], ["H", "2i", 0.076, 0.6068, 0.9336], ["H", "2i", 0.079, 0.928, 0.705], ["H", "2i", 0.1384, 0.571, 0.3255], ["H", "2i", 0.1392, 0.6226, 0.1806], ["H", "2i", 0.1697, 0.329, 0.4247], ["H", "2i", 0.1801, 0.3914, 0.8979], ["H", "2i", 0.2233, 0.9104, 0.1634], ["H", "2i", 0.282, 0.871, 0.522], ["H", "2i", 0.3243, 0.6009, 0.2484], ["H", "2i", 0.3459, 0.5979, 0.5596], ["H", "2i", 0.3595, 0.8814, 0.9207], ["H", "2i", 0.4039, 0.4512, 0.0881], ["H", "2i", 0.4087, 0.7182, 0.0011], ["H", "2i", 0.4338, 0.0402, 0.2629], ["H", "2i", 0.4521, 0.188, 0.0044], ["O", "2i", 0.0626, 0.1806, 0.0426], ["O", "2i", 0.1626, 0.0802, 0.5568], ["O", "2i", 0.312, 0.9285, 0.4617], ["N", "2i", 0.0822, 0.8609, 0.7697], ["N", "2i", 0.2263, 0.7231, 0.6549], ["I", "2i", 0.3595, 0.2883, 0.6804]]}}, "values": {"formation_energy_eV_per_atom": -0.215, "energy_above_hull_meV_per_atom": 180, "cohesive_energy_eV_per_atom": 4.9, "band_gap_eV": 3.41, "gap_is_direct": true, "least_direct_gap_eV": 3.41, "density_g_per_cm3": 1.77, "volume_Å3_per_atom": 9.91, "magnetic_order": "none", "formation_energy_with_spin_orbit_eV_per_atom": -0.215, "band_gap_with_spin_orbit_eV": 3.38, "least_direct_gap_with_spin_orbit_eV": 3.38, "covalent_groups_of_non_metals_per_formula_unit": {"C7H7IN2O": 1, "C9H10O2": 1}, "dimensions_of_bonding": 0, "is_polar": false, "nearest_neighbours_Å": {"H–N": 1.03, "H–O": 1.03, "C–H": 1.08, "C–O": 1.23, "C–N": 1.33, "C–C": 1.38, "C–I": 2.09}, "neighbours": {"C1": "1 O at 1.23 Å, 1 N at 1.37 Å and 1 C at 1.50 Å", "C2, C6 and C16": "3 H at 1.09 to 1.10 Å and 1 C at 1.50 Å", "C3, C5, C7, C13 and C14": "1 H at 1.08 to 1.09 Å and 2 C at 1.38 to 1.40 Å (C–C–C 119 to 122°)", "C4": "2 N at 1.34 and 1.38 Å and 1 C at 1.40 Å", "C8": "2 O at 1.23 and 1.32 Å (123° apart) and 1 C at 1.48 Å", "C9": "2 C at 1.39 Å (119° apart) and 1 I at 2.09 Å", "C10, C12 and C15": "3 C at 1.39 to 1.50 Å", "C11": "1 H at 1.09 Å, 1 N at 1.33 Å and 1 C at 1.39 Å (N–C–C 122°)", "H1, H2, H3, H5, H6, H7, H8, H9, H11, H12, H13, H14, H15, H16 and H17": "1 C at 1.08 to 1.10 Å", "H4": "1 N at 1.03 Å, facing 1 O at 1.81 Å (N–H···O 178°)", "H10": "1 O at 1.03 Å, facing 1 N at 1.61 Å (O–H···N 172°)", "O1 and O2": "1 C at 1.23 Å", "O3": "1 H at 1.03 Å and 1 C at 1.32 Å", "N1": "1 H at 1.03 Å and 2 C at 1.37 and 1.38 Å (C–N–C 128°)", "N2": "2 C at 1.33 and 1.34 Å (120° apart)", "I": "1 C at 2.09 Å"}, "lowest_mixture_of_other_formulas": [{"formula": "C", "share_of_atoms": 0.385}, {"formula": "NH3·H2O", "space_group": "Pbca", "share_of_atoms": 0.179, "formation_energy_eV_per_atom": -0.675}, {"formula": "H2O", "space_group": "R-3", "share_of_atoms": 0.154, "formation_energy_eV_per_atom": -1.067, "structure_is_from": "the Materials Project"}, {"formula": "NH4I", "space_group": "P4/nmm", "share_of_atoms": 0.154, "formation_energy_eV_per_atom": -0.499, "structure_is_from": "the Materials Project"}, {"formula": "CH4", "space_group": "I-43m", "share_of_atoms": 0.128, "formation_energy_eV_per_atom": -0.258, "structure_is_from": "the Materials Project"}], "energy_above_that_mixture_meV_per_atom": 180}, "measured": ["Measured at 200 K: a = 7.436 Å, b = 10.504 Å, c = 11.796 Å, α = 69.37°, β = 82.68° and γ = 73.63° (Abeysekera et al., Chemical Communications, 2022; COD 7130414). The relaxed volume is 6.5% smaller. In the measured cell, the relaxed fractional coordinates put every atom but H within 0.11 Å of its measured place, and every H within 0.33 Å. A measured place of H is often rough, above all where it was found with X-rays, which hardly see H and put it too near the atom that it is bonded to."], "notes_on_the_results": {"notes": ["DFT reaches this structure both by itself and after a learned potential has taken the relaxation's first steps. No distortion of lower symmetry was looked for, except any that an order of spins or orbitals brings, so the crystal may be unstable against one.", "Its volume ends 6% smaller than in the measured structure from which it began. The calculation leaves out thermal and zero-point expansion.", "The strongest bonds, judged by their lengths, form separate C₉H₁₀O₂ and C₇H₇ON₂I groups, and the shortest contact between those is H–N at 1.61 Å. Between atoms other than H it is O–N at 2.63 Å.", "No moments survive from a start with parallel spins.", "The band gap is direct, at the zone-boundary point k = (0.5, 0.5, 0.5). The valence bands are as high at a point near k = (0.4, 0.5, 0.17), to within 0.01 eV. Here k is in the reciprocal axes of the conventional cell."]}, "run_times": {"relaxation_and_ground_state": ["The learned potential PET-MAD, first guess at the structure, which DFT may not use (78 atoms): 89 s on 4 vCPUs (AMD EPYC).", "r²SCAN+rVV10 single point, 3 runs (78 atoms, 12 k-points): from 13 s to 28 s (spin-polarised) on 16 vCPUs (Intel Xeon), summing to 63 s.", "r²SCAN+rVV10 relaxation, 4 runs (78 atoms): from 23 s (18 k-points, 2 steps) to 1.7 min (12 k-points, 17 steps) on 16 vCPUs, summing to 4.0 min.", "r²SCAN+rVV10 single point with band energies, 2 runs (78 atoms, 18 k-points): 46 s (bands at 52 k-points) and 51 s (bands at 84 k-points) on 16 vCPUs (Intel Xeon).", "r²SCAN+rVV10+SOC single point with band energies (78 atoms, 12 k-points, bands at 14 k-points): 41 s on 16 vCPUs (Intel Xeon).", "Together these used 2.1 vCPU-hours."]}}